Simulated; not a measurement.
{"formula": "CoFe2O4", "space_group": "Imma", "property": "the elastic constants, and the bulk, shear and Young's moduli, in a hybrid", "method": {"name": "small strains in a hybrid, starting from the crystal as relaxed in r²SCAN0", "program": "dft", "run_in": "r²SCAN0", "as_run": ["The DFT code strained the relaxed crystal in r²SCAN0. Its stresses aren't corrected for its coarse k-mesh, since r²SCAN may not hold this insulator's state."], "by_quantity": ["elastic constant C₁₁, elastic constant C₁₂, elastic constant C₁₃, elastic constant C₃₃, elastic constant C₄₄, elastic constant C₆₆: r²SCAN0; in the model cell's axes, which needn't be the real crystal's"], "in_general": "The crystal is strained slightly along each independent direction, in the hybrid that relaxed it and its own magnetic order. Each cell's atoms are relaxed on a coarse k-mesh, and r²SCAN's change of stress on a fine one corrects for that, except in a magnetic or correlated insulator, or where a strain nearly closes r²SCAN's gap. The moduli are Hill's means at 0 K. The DFT code relaxes the crystal and each strained cell's atoms, and gives the stresses. Our own scripts combine them and fit the constants.", "caveats": ["The real crystal is a cubic spinel that is mostly inverse, with Co and Fe mixed on the octahedral sites. This is an ordered model of the wholly inverse one, in Imma, whose a and b axes lie at 45° to the cube's."]}, "caution": "Some of these results are doubtful; see the notes after them.", "structure": {"cell": {"a": 5.915, "b": 5.869, "c": 8.375}, "sites": [["Co", "4a", 0, 0, 0], ["Fe", "4c", 0.25, 0.25, 0.25], ["Fe", "4e", 0, 0.25, 0.6193], ["O", "8h", 0, 0.015, 0.251], ["O", "8i", 0.2444, 0.25, 0.0117]], "relaxed_in": "r²SCAN0", "starting_structure": "a guess, made by putting its elements into the structure of NiFe2O4 from the Materials Project"}, "values": {"bulk_modulus_in_GPa": 209, "shear_modulus_in_GPa": 80, "Young's_modulus_in_GPa": 214}, "notes_on_the_results": {"notes": ["The DFT code strained the relaxed crystal in r²SCAN0. Its stresses aren't corrected for its coarse k-mesh, since r²SCAN may not hold this insulator's state.", "Elastic constants in GPa (atoms relaxed under strains of about 1%, x along a and y in the plane of a and b): C₁₁ = 340, C₁₂ = 130, C₁₃ = 164, C₂₂ = 327, C₂₃ = 169, C₃₃ = 292, C₄₄ = 91.1, C₅₅ = 94.0, C₆₆ = 60.7.", "A polycrystal, by Hill's mean: bulk modulus 209 GPa, shear modulus 80.5 GPa, Young's modulus 214 GPa, Poisson's ratio 0.33."]}, "run_times": {"this_calculation": ["r²SCAN0 relaxation in a fixed cell for the elastic constants, 7 runs (14 atoms, 4×4×4 k-mesh, spin-polarised): from 54 s (2 steps) to 2.1 min (5 steps) on 16 vCPUs, summing to 11 min."]}}